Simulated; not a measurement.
{"formula": "CrNb2O6", "space_group": "C2/m", "property": "orbital make-up of the electronic states", "method": {"name": "r²SCAN+U (U = 1 eV on Cr), with Löwdin's projections of the states", "program": "our DFT code", "known_error": "In our tests on eleven compounds of Cr to Ni, VASP's U, which acts on other orbitals than our DFT code's, gave the d states 1 to 9 points more of the valence edge, in one made the lowest empty state another band's, and moved the d states' centre up by up to 0.4 eV and the anion's p down by up to 0.6 in the five where those were compared, while another choice of orbitals often changes a share by 10 to 60% of itself."}, "notes": ["Our DFT code projects the states on free atoms' orbitals, made orthogonal by Löwdin's method, and our own script averages over energy, so counts and shares are approximate.", "A shell's centre is the mean energy of the middle 80% of its filled states, over all its element's atoms, and its marks are the means around their 10% and 90% points. Its count includes its share of the bonds, so a formally empty shell has one too.", "What a shell has below the lowest energy that is counted, as in the 2s bands of N, O and F, is left out, so its count can be short.", "Energies are from the valence-band top, and states are counted down to −12 eV. A shell may have gaps between its marks, so its centre is a mean and needn't be a level. Weight in a distant band can pull a mark far out, and the centre too.", "The U lowers the filled states of the shell that it acts on and raises the empty ones, so these figures depend on its size.", "The shares of the highest filled and the lowest empty state are means over any states that are degenerate with them. Those within 0.3 eV can differ, since a flatter band nearby can outweigh that state.", "The rest of the states lies in shells that aren't named, such as most elements' outer s, or in no orbital, as between the atoms. Most metals' empty p shells aren't projected on, so their neighbours' counts and shares take in part of that weight.", "The remaining notes are on the crystal's structure and ground state.", "In our tests on oxides, the gap in r²SCAN with a U missed measured ones by 0.5 eV on average, and was about as often too wide as too narrow.", "r²SCAN+U can choose the wrong magnetic order, or give one to a crystal that really has none."], "caution": "The crystal's structure or ground state is in some doubt; see the notes after the results.", "values": {"filled_shells": {"Cr 3d": {"electrons_per_atom": 4.3, "centre_eV": -1.69, "lower_mark_eV": -5.2, "upper_mark_eV": -0.1}, "Nb 4d": {"electrons_per_atom": 2.6, "centre_eV": -6.01, "lower_mark_eV": -7.5, "upper_mark_eV": -3.5}, "O 2p": {"electrons_per_atom": 4.9, "centre_eV": -4.82, "lower_mark_eV": -7.1, "upper_mark_eV": -3.3}}, "shares_within_0.3_eV_of_the_valence_band_top_percent": {"Cr 3d": 72, "Nb 4d": 13, "O 2p": 10, "the rest": 5}, "shares_within_0.3_eV_of_the_conduction_band_bottom_percent": {"Nb 4d": 58, "Cr 3d": 23, "O 2p": 12, "the rest": 7}, "shares_of_the_highest_filled_state_percent": {"Cr 3d": 68, "Nb 4d": 19, "O 2p": 11, "the rest": 2}, "shares_of_the_lowest_empty_state_percent": {"Nb 4d": 62, "Cr 3d": 19, "O 2p": 11, "the rest": 8}}, "structure": {"cell": {"a": 9.849, "b": 3.775, "c": 6.649, "beta": 114.81}, "sites": [["Cr", "2a", 0, 0, 0], ["Nb", "4i", 0.1835, 0, 0.6461], ["O", "4i", 0.0163, 0, 0.709], ["O", "4i", 0.3026, 0, 0.4301], ["O", "4i", 0.3483, 0, 0.9044]], "relaxed_in": "r²SCAN+U (U = 1 eV on Cr)", "starting_structure": "a calculated one from the Alexandria database"}, "ground_state": {"method": "r²SCAN+U", "program": "our DFT code", "energy_above_hull_meV_per_atom": 60, "magnetic_order": "antiferromagnetic"}, "notes_on_the_results": {"notes": ["The remaining notes are on the crystal's structure and ground state.", "Another structure of this formula, one built by analogy with a form of CrTa₂O₆, in space group P4_2/mnm, lies 56 meV per atom below the crystal.", "The electrons with a U may settle in several states, and this is the lowest that a search found in this cell."]}, "run_times": {"this_property": ["Our DFT code, r²SCAN+U single point with density of states (18 atoms, 7×7×7 k-mesh, 16×16×16 k-mesh for the density of states, spin-polarised): 1.7 min on 16 vCPUs (AMD EPYC)."]}}